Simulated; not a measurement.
{"formula": "C8HF7N2", "space_group": "P3_2", "property": "Bader charges", "method": {"name": "r²SCAN+rVV10, with Bader's analysis of the density", "program": "our DFT code", "known_error": "In our tests on over 100 crystals, our DFT code's and VASP's mean charges of an element differed by 0.01 e in the median, and by about 0.3 e at most, in perchlorates, where our DFT code's match a calculation with all the electrons."}, "notes": ["Sites are numbered by element in the order of the structure's list, and are given only where an element's atoms differ by 0.05 e or more.", "A Bader charge is not an oxidation state: in a salt it's usually smaller, and in an alloy it also counts how the atoms share the space.", "Our own script averages the atoms' charges, and gives any maximum of the density on a bond between two like atoms of a non-metal or metalloid to those atoms.", "The remaining notes are on the crystal's structure and ground state.", "In a crystal of molecules, the gap in r²SCAN+rVV10 was typically 35 to 45% narrower than by G₀W₀ in our tests."], "structure": {"cell": {"a": 12.856, "c": 4.321}, "sites": [["C", "3a", 0.0111, 0.3196, 0], ["C", "3a", 0.0898, 0.2952, 0.1743], ["C", "3a", 0.2064, 0.3827, 0.3219], ["C", "3a", 0.2826, 0.0775, 0.2271], ["C", "3a", 0.3596, 0.1693, 0.0287], ["C", "3a", 0.4165, -0.0046, 0.2467], ["C", "3a", 0.4647, 0.1732, 0.9452], ["C", "3a", 0.4934, 0.0874, 0.0555], ["H", "3a", 0.1275, 0.0951, 0.3091], ["N", "3a", 0.052, 0.1785, 0.178], ["N", "3a", 0.1735, 0.0492, 0.343], ["F", "3a", 0.0867, 0.5302, 0.005], ["F", "3a", 0.0791, 0.7539, 0.8362], ["F", "3a", 0.1538, 0.7087, 0.4435], ["F", "3a", 0.1958, 0.4634, 0.4964], ["F", "3a", 0.331, 0.2482, 0.9175], ["F", "3a", 0.4999, 0.4042, 0.295], ["F", "3a", 0.5406, 0.2571, 0.7511]], "relaxed_in": "r²SCAN+rVV10", "starting_structure": "a measured one from the Crystallography Open Database"}, "values": {"mean_charges_e": {"C": 0.71, "H": 0.54, "N": -0.78, "F": -0.66}, "charges_of_unlike_sites_e": {"C1": 0.03, "C2": 0.59, "C3": 1.92, "C4": 0.5, "C5": 0.67, "C6": 0.67, "C7": 0.64, "C8": 0.65, "N1": -0.72, "N2": -0.85}, "mean_basin_volumes_Å3": {"C": 7.7, "H": 2.4, "N": 14.2, "F": 15.0}}, "ground_state": {"method": "r²SCAN+rVV10", "program": "our DFT code", "energy_above_hull_meV_per_atom": 268, "magnetic_order": "none"}, "notes_on_the_results": {"notes": ["The basins leave out 4% of the cell, where the density is under 0.001 electrons per bohr³.", "The remaining notes are on the crystal's structure and ground state.", "Its volume ends 8% smaller and its cell's c ends 13% shorter than in the measured structure from which it began. The calculation leaves out thermal and zero-point expansion."]}, "run_times": {"this_property": ["Our DFT code, r²SCAN+rVV10 single point with Bader charges (54 atoms, 81 k-points): 57 s on 16 vCPUs (Intel Xeon)."]}}